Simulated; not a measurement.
{"formula": "CaYGa", "space_group": "Pnma", "property": "optical response and colour of a metal", "method": {"name": "r²SCAN", "program": "dft", "known_error": "In our tests on 21 metals, its reflectance near 633 nm missed the measured one by 4 percentage points in the median, but by 19 to 28 in copper, TiN and AuAl₂, and in an earlier test by 38 in VN."}, "notes": ["The spectrum is that of independent particles, without local fields or spin–orbit coupling. The free electrons' damping isn't calculated, but taken as 0.1 eV. The transitions between bands are smeared by 0.1 eV, and their lifetimes, which would smooth peaks and dips, are left out.", "A reflectance is a flat surface's at normal incidence, and the colour is that of its mirror reflection in daylight. They and ε are means over polarisations. The film is free-standing and has that mean ε, and the sunlight is AM1.5G. The sphere is far smaller than the wavelength, and a value for a range is a mean over photon energy."], "caution": "Some of these results are doubtful; see the notes after them.", "structure": {"cell": {"a": 7.204, "b": 5.074, "c": 8.86}, "sites": [["Ca", "4c", 0.0121, 0.25, 0.2017], ["Y", "4c", 0.1816, 0.25, 0.5825], ["Ga", "4c", 0.2634, 0.25, 0.9105]], "relaxed_in": "r²SCAN", "starting_structure": "a calculated one from the Alexandria database"}, "values": {"unscreened_plasma_energy_of_free_electrons_eV": null, "polarisation_of_plasmon_and_onset": "none, as they are those of the mean ε", "lowest_plasmon_eV": null, "interband_onset_eV": null, "reflectance_percent": {"450 nm": 50, "550 nm": 55, "633 nm": 54, "650 nm": 55}, "permittivity_at_633_nm": {"ε1": -1.2, "ε2": 20}, "interband_ε2": {"0.5 eV": 10, "0.75 eV": 19, "1 eV": 26, "1.25 eV": 35, "1.5 eV": 31, "2 eV": 19, "3 eV": 11, "5 eV": 4.9}, "plasmonic_quality_−ε1/ε2_at_633_nm": 0.06, "colour_CIELAB": {"L*": 78, "a*": -2, "b*": 3, "C*": 4}, "sunlight_absorbed_by_an_opaque_piece_percent": 45, "daylight_through_a_10_nm_film_percent": 25, "width_of_hyperbolic_range_eV": 0.0, "absorption_of_a_small_sphere_in_water_um2_per_um3": {"400 to 700 nm": 18, "700 to 1350 nm": 3.8}, "mean_interband_ε2_from_800_to_2500_nm": 26}, "ground_state": {"method": "r²SCAN", "program": "dft", "energy_above_hull_meV_per_atom": 21, "magnetic_order": "none"}, "notes_on_the_results": {"notes": ["In this method it is a semimetal, whose few free carriers depend on how the Fermi level is smeared. Their plasma energy comes out about 1.0 eV (1.0 along a, 1.1 along b and 0.8 along c), which is too rough to count as a value, and the plasmon gets none either.", "Up to 8 eV, the mean ε₂ of the transitions between bands has local peaks of 35 at 1.3 eV and 4.9 at 6.7 eV. It is already over 1 at 0.3 eV, the lowest energy that is looked at, so no onset is given.", "At 633 nm, by axis, ε is −3.1 + 21i along a, 2.4 + 17i along b and −2.9 + 20i along c. Depending on the polarisation, it reflects 57% along a, 49% along b and 57% along c, a contrast of 9 points by the unrounded values.", "The absorption of a small sphere of it in water has no strong, clear peak between 0.5 and 5 eV, but rises to 101 μm² per μm³ by 5 eV. The sphere's plasmon needs ε₁ near −3.5 and a small ε₂.", "From 1.55 eV to 2.41 eV, ε₁ is negative for one polarisation and positive for another, and that is the widest of several such stretches. But to count as hyperbolic it has to be larger in size than ε₂ in both, and no such range is 0.05 eV wide. Within that stretch it comes nearest at 2.19 eV, where ε is −5.6 + 17i along a, 6.4 + 19i along b and −0.82 + 19i along c.", "The remaining notes are on the crystal's structure and ground state.", "Learned potentials relaxed some other structures of this formula and put them higher, and DFT didn't calculate them, so one may still be lower.", "The ground state's bands, in r²SCAN, touch or overlap only slightly, and that functional can close a real gap."]}, "run_times": {"this_property": ["r²SCAN single point with independent-particle optics (12 atoms, 200 k-points, 100-point k-mesh for the optics, 197 bands, k·p interpolation between the k-points): 3.5 min on 4 vCPUs (AMD EPYC)."]}}